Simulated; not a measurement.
{"formula": "MgPdPt", "space_group": "Pm", "property": "electric field gradients and quadrupole couplings", "method": {"name": "r²SCAN", "program": "our DFT code", "known_error": "These runs use's own PAW data, which differ from the ground state's."}, "notes": ["The gradients are for atoms at rest. Vzz is the tensor's principal value of largest size. A coupling is the size of eQVzz/h, for the isotope's tabulated quadrupole moment Q (Stone, IAEA, INDC(NDS)-0833, 2021). A site's number counts its element's sites in the structure's order.", "Spin–orbit coupling is left out, which can move the gradients at and beside Pt. In our tests it moved some heavy elements' by next to nothing, and Bi's in Bi₂Se₃ by over half."], "caution": "Some of these results are doubtful; see the notes after them.", "structure": {"cell": {"a": 4.661, "b": 2.904, "c": 6.847, "beta": 98.4}, "sites": [["Mg", "1a", 0, 0, 0], ["Mg", "1a", 0.4409, 0, 0.6534], ["Pd", "1b", 0.2186, 0.5, 0.3281], ["Pd", "1b", 0.9454, 0.5, 0.6661], ["Pt", "1a", 0.7192, 0, 0.3264], ["Pt", "1b", 0.4942, 0.5, 0.9861]], "relaxed_in": "r²SCAN", "starting_structure": "a calculated one from the Open Quantum Materials Database"}, "values": {"sites": {"Mg1": {"Vzz_1e21_V_per_m2": -0.56, "asymmetry": 0.85, "isotope": "25Mg", "quadrupole_coupling_size_MHz": 2.68, "highest_NQR_line_MHz": 0.727}, "Mg2": {"Vzz_1e21_V_per_m2": -0.79, "asymmetry": 0.05, "isotope": "25Mg", "quadrupole_coupling_size_MHz": 3.8, "highest_NQR_line_MHz": 1.14}, "Pd1": {"Vzz_1e21_V_per_m2": 7.21, "asymmetry": 0.62, "isotope": "105Pd", "quadrupole_coupling_size_MHz": 115, "highest_NQR_line_MHz": 32.4}, "Pd2": {"Vzz_1e21_V_per_m2": 4.19, "asymmetry": 0.25, "isotope": "105Pd", "quadrupole_coupling_size_MHz": 66.8, "highest_NQR_line_MHz": 19.8}, "Pt1": {"Vzz_1e21_V_per_m2": -5.99, "asymmetry": 0.34, "Vzz_axis": "at 46° to its shortest bond (to Pd)"}, "Pt2": {"Vzz_1e21_V_per_m2": 10.9, "asymmetry": 0.05, "Vzz_axis": "along a"}}}, "ground_state": {"method": "r²SCAN", "program": "our DFT code", "energy_above_hull_meV_per_atom": 36, "magnetic_order": "none"}, "notes_on_the_results": {"notes": ["At Pt1, a coarser mesh of k-points changes the gradient by 7%.", "By Löwdin's projections in our DFT code, Pt1's d orbitals hold 9.13 electrons, and dxy + dx²−y² − (dxz + dyz)/2 − dz² is +0.02, with z along the axis of Vzz; Pt2's d orbitals hold 9.34 electrons, and dxy + dx²−y² − (dxz + dyz)/2 − dz² is −0.09, with z along the axis of Vzz. These counts move charge from anions to cations, so they compare only between sites with like neighbours, and to about 0.03 electron. A positive imbalance makes Vzz more positive, but uneven p orbitals, which aren't counted, often outweigh it.", "The gradient at Pd1, Pd2, Pt1 and Pt2 is what is left of large parts that cancel. In our repeats of gradients over 0.3 × 10²¹ V/m² that passed our other checks, our DFT code's and VASP's sizes differed by over a quarter at 3 of 36 sites of Pd.", "At Mg1, Mg2, Pd1 and Pd2, a coarser mesh of k-points may change the gradient by up to a quarter, or by 0.04 × 10²¹ V/m² where it is small.", "We haven't compared a gradient at Pt1 and Pt2 with measurement, so the known error doesn't cover it.", "Where the asymmetry is near 1, Vzz's sign and axis say little."]}, "run_times": {"this_property": ["Our DFT code, r²SCAN single point with electric field gradients (6 atoms, 4,200 k-points): 86 s on 16 vCPUs (Intel Xeon).", "Our DFT code, r²SCAN single point with electric field gradients on a coarser k-mesh as a check (6 atoms, 2,002 k-points): 88 s on 4 vCPUs (Intel Xeon).", "Our DFT code, r²SCAN single point (6 atoms, 972 k-points): 60 s on 4 vCPUs (AMD EPYC).", "Together these used 33 vCPU-minutes."]}}